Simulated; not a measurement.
{"step": "iPr-dad* → CH3CH(CH3)NCHCH* + CH3CH(CH3)N*", "abbreviations": {"iPr-dad": "1,4-diisopropyl-1,4-diazabutadiene, C8H16N2"}, "face": "NiAl(100)", "about": "Part of a network of reactions for the thermal atomic layer deposition of NiAl on itself. The slab was cut from the crystal at rev-vdW-DF2's lattice (a = 2.881 Å), and is 8.6 Å thick, with its lowest 57% of atoms held and Al outermost. In rev-vdW-DF2 its surface energy is 26% above that of the lowest face that was tried, (110), at chemical potentials midway between those of the film's equilibria with its two neighbouring solids. In rev-vdW-DF2's tests of this slab with Cl, CO and an adatom, a finer k-mesh than the energies' moved an energy of adsorption by up to 0.02 eV (1.4%), a wider cell (where the site was the same) by 0.007 eV (0.4%), and more held layers by 0.03 eV (1.9%), where the percentages are of those energies' mean size.", "method": "Plane-wave PAW DFT in our DFT code. rev-vdW-DF2 made the structures and vibrations, from starts that learned potentials proposed, and r²SCAN+rVV10, optB88-vdW and RPBE are single points on those structures. optB88-vdW is close kin to rev-vdW-DF2, so their agreement shows little, and RPBE has no dispersion, so it binds large fragments too weakly. A star marks what is adsorbed. Each fragment is alone in its cell on a clean face, where a film that grows is crowded and rough. Energies are electronic, with no zero-point energy unless they say so. The slab is Al72Ni54, with its lowest 72 atoms held, in a cell of 1.49 nm² by 27.5 Å, with a dipole correction. Its k-mesh is 2×2 shifted for structures and 3×3 shifted for energies, which are extrapolated from a Gaussian smearing of 0.2 eV. Each energy had a search for lower electronic states. rev-vdW-DF2's also tested for a magnet, and the other methods have spin only where it found one. Wavenumbers are with the slab held still, so by the reduced mass the stretch of a bond to one of its atoms is too low, by up to about half where that atom is much the lighter. Reactants and products are each at their lowest found, and apart, from runs that aren't among those timed here. Free molecules and solids were relaxed in rev-vdW-DF2 too, in cells and meshes of their own, and each method has one cutoff for them and the slab. Atoms count as bonded within 1.22 times the sum of their covalent radii plus 0.1 Å, and hollows of different stacking aren't told apart.", "search": "The learned potential PET-MAD began 18 scans and 40 guesses with the bonds half made, and refined the lowest, which it also tried at 24 other places. Another learned potential climbed from 32 copies of the lowest tops. DFT tried 3 of the lowest paths, and a lower one may exist. Moves between sites and conformers are taken to be faster than the step. One calculator jumped between all these structures, which is the likely cause of any warning on its trajectory's energy.", "known_errors": ["Against 15 barriers of small molecules on Ru, Rh, Ir and NiAl, derived from measurements (three are those of functionals that match molecular beams, one of them RPBE), the mean absolute error was 0.41 eV (46% of the mean size) in rev-vdW-DF2, 0.50 (55%) in r²SCAN+rVV10, 0.35 (39%) in optB88-vdW and 0.16 (18%) in RPBE. On average rev-vdW-DF2 put the 7 from the gas 0.56 eV (77%) too low, the 5 splittings on the surface 0.29 eV (31%) too low and the 3 recombinations 0.28 eV (22%) too high. In rev-vdW-DF2, 29 differences between them of over 0.2 eV (0.87 on average) were 58% off, and 86% had the right sign. So rev-vdW-DF2 missed our pass mark (0.2 eV and 25%, with differences under 50% off and 85% right in sign). RPBE met it. Trends between faces are barely tested. No measured case had a halogen, a precursor or a large ligand, or was on Mo or a silicide.", "A random 162 steps were searched again on PET-MAD alone, about three times as hard and from another seed. In rev-vdW-DF2 its top was over 0.1 eV lower (about 14% of a typical barrier) in 24, and that much higher in 11. Only 10 of the lower ones were converged saddles that lead to the products, and those were at most 0.5 eV lower.", "As a test of the program alone, VASP made r²SCAN+rVV10 single points on the same structures for 1099 steps of smaller fragments without spin. Its barriers differed from our DFT code's by a mean 0.004 eV (0.6% of their mean size), and by at most 0.03."], "outcome": "The top is a saddle that was converged on DFT's forces, with a negative curvature along its mode. DFT relaxations from its two sides gave the structures before and after it. Those could stop at 0.05 eV/Å, so either may be a shelf and no true minimum.", "top_above_the_reactants_eV": {"rev-vdW-DF2": 0.64, "r²SCAN+rVV10": 0.64, "optB88-vdW": 0.59, "RPBE": 0.62, "range": "0.05 eV, 8% of their mean size (0.05 eV without RPBE)"}, "top_above_the_free_molecule_eV": {"rev-vdW-DF2": -3.52, "r²SCAN+rVV10": -3.83, "optB88-vdW": -3.75, "RPBE": -1.46, "range": "2.37 eV, 75% of their mean size (0.31 eV without RPBE)", "signs": "agree"}, "reaction_energy_eV": {"rev-vdW-DF2": -0.74, "r²SCAN+rVV10": -0.75, "optB88-vdW": -0.82, "RPBE": -1.13, "range": "0.39 eV, 45% of their mean size (0.08 eV without RPBE)", "signs": "agree"}, "rates": {"about": "By transition-state theory, at kT/h over the highest in free energy of the top and the two sides, with no tunnelling, diffusion or count of equivalent paths. Where two fragments meet, a constant is per site, and is to be multiplied by both coverages. The adsorbate's atoms vibrate harmonically on a rigid slab, with imaginary modes and those under 50 cm⁻¹ raised to that, which understates the entropy of what is loosely bound.", "°C": [200, 300, 400], "forward": {"rev-vdW-DF2_zero_point_change_to_the_top_eV": -0.07, "rev-vdW-DF2_prefactor_over_the_top_at_300_°C_per_s": "1.3e+13", "log10_rate_constant_per_s": {"rev-vdW-DF2": [7.0, 8.1, 8.9], "r²SCAN+rVV10": [7.0, 8.1, 8.9], "optB88-vdW": [7.5, 8.6, 9.3], "RPBE": [7.2, 8.3, 9.1], "range": [0.5, 0.5, 0.4], "range_without_RPBE": [0.5, 0.5, 0.4]}}, "backward": {"rev-vdW-DF2_zero_point_change_to_the_top_eV": -0.05, "rev-vdW-DF2_prefactor_over_the_top_at_300_°C_per_s": "8.2e+11", "log10_rate_constant_per_s": {"rev-vdW-DF2": [-2.3, 0.2, 1.9], "r²SCAN+rVV10": [-2.5, 0.1, 1.9], "optB88-vdW": [-2.6, -0.1, 1.7], "RPBE": [-6.2, -3.0, -0.8], "range": [3.9, 3.2, 2.7], "range_without_RPBE": [0.3, 0.3, 0.2]}}, "from_the_gas": {"about": "Of an ideal gas that is trapped at every collision, and then either leaves or takes this step, on 15 sites a nm².", "collisions_per_site_and_s_at_10_Pa": [6800.0, 6200.0, 5700.0], "log10_chance_per_collision": {"rev-vdW-DF2": [0.0, 0.0, 0.0], "r²SCAN+rVV10": [0.0, 0.0, 0.0], "optB88-vdW": [0.0, 0.0, 0.0], "RPBE": [0.0, 0.0, 0.0], "range": [0.0, 0.0, 0.0], "range_without_RPBE": [0.0, 0.0, 0.0]}}}, "in_rev-vdW-DF2": {"apart": {"iPr-dad*": "N to 2 Al (×2); C to 1 Al (×2)", "CH3CH(CH3)N*": "N to 2 Al", "CH3CH(CH3)NCHCH*": "C to 2 Al; N to 1 Al"}, "along_the_path": {"before": {"eV_against_the_top_on_the_structures_mesh": -0.64, "parting_N11–C12_Å": 1.56, "bonded": "N to 2 Al (×2); C to 1 Al (×2)"}, "top": {"eV_against_the_top_on_the_structures_mesh": 0.0, "parting_N11–C12_Å": 2.3, "bonded": "N to 2 Al (×2); C to 1 Al (×2)"}, "after": {"eV_against_the_top_on_the_structures_mesh": -1.32, "parting_N11–C12_Å": 3.2, "bonded": "N to 2 Al (×2); C to 2 Al"}}, "at_the_top": {"bonds_to_the_slab_Å": {"N11–Al(s)": [1.94, 1.95], "C12–Al(s)": [1.99], "C14–Al(s)": [2.09], "N16–Al(s)": [1.99, 2.09]}, "own_bonds_Å": {"C1–C5": 1.53, "C5–C7": 1.53, "C5–N11": 1.48, "C12–C14": 1.47, "C14–N16": 1.55, "N16–C17": 1.5, "C17–C19": 1.53, "C17–C23": 1.53}, "bader_charge_e": -3.27, "bader_charges_e": {"C1": 0.02, "C5": 0.34, "C7": 0.01, "N11": -1.55, "C12": -0.58, "C14": -0.3, "N16": -1.43, "C17": 0.3, "C19": 0.01, "C23": 0.02}, "work_function_eV": {"clean": 4.24, "with_it": 3.64}, "largest_move_of_a_slab_atom_Å": 0.25, "wavenumbers_cm-1": "275i 58 60 78 83 91 114 191 208 212 220 225 242 244 256 280 321 387 395 403 454 501 520 559 573 627 721 790 810 850 891 897 915 920 921 926 945 1049 1079 1090 1111 1112 1131 1141 1152 1265 1272 1299 1299 1329 1345 1348 1364 1367 1419 1421 1431 1433 1440 1442 1442 1447 2762 2853 2920 2923 2926 2926 2958 2985 2987 2990 2992 3001 3004 3005 3009 3063", "structure_Å": "C1 0.00 0.00 3.58; H2 0.30 0.52 4.50; H3 -0.71 0.65 3.04; H4 -0.53 -0.93 3.86; C5 1.22 -0.31 2.70; H6 1.74 0.66 2.51; C7 2.23 -1.20 3.43; H8 1.81 -2.18 3.69; H9 3.12 -1.38 2.79; H10 2.57 -0.72 4.36; N11 0.82 -0.84 1.38; C12 -0.35 -2.79 1.69; H13 0.21 -2.77 2.62; C14 -1.81 -2.61 1.70; H15 -2.24 -2.11 2.58; N16 -2.63 -3.90 1.43; C17 -3.07 -4.56 2.71; H18 -3.59 -5.47 2.36; C19 -4.09 -3.73 3.49; H20 -4.50 -4.34 4.31; H21 -4.93 -3.42 2.85; H22 -3.64 -2.83 3.94; C23 -1.89 -4.98 3.57; H24 -1.16 -5.58 2.99; H25 -2.23 -5.60 4.41; H26 -1.36 -4.11 3.99; Al(s) 0.13 0.40 0.04; Al(s) 2.06 -1.44 0.03; Al(s) 0.18 -3.49 -0.09; Al(s) -1.92 -1.50 -0.07; Al(s) -3.92 -3.47 -0.02; Al(s) -1.94 -5.28 0.02"}}, "notes": ["Whatever has over nine atoms other than H is in a wider cell than the rest. Each energy is taken against its own cell's clean slab.", "No barrier was sought between the gas and its adsorbed state."], "run_times": ["a search for a fragment's poses with the learned potential PET-MAD (152 atoms): 1,000 s on 16 vCPUs (Intel Xeon).", "a search for a step's saddles with the learned potential PET-MAD (152 atoms): 1,106 s on 16 vCPUs (AMD EPYC).", "rev-vdW-DF2 search for a saddle and its ends in our DFT code, with the learned potential PET-MAD choosing the steps, 2 runs (152 atoms): 859 to 999 s each on 16 vCPUs (AMD EPYC).", "rev-vdW-DF2 relaxation of a slab in our DFT code (126 atoms): 69 s on 16 vCPUs (Intel Xeon).", "rev-vdW-DF2 single point on a slab in our DFT code, with a search for lower electronic states, 3 runs (126 to 152 atoms): 41 to 1,421 s each on 16 vCPUs (AMD EPYC, Intel Xeon).", "r²SCAN+rVV10 single point on a slab in our DFT code, with a search for lower electronic states, 2 runs (126 to 152 atoms): 311 to 429 s each on 16 vCPUs (AMD EPYC, Intel Xeon).", "optB88-vdW single point on a slab in our DFT code, with a search for lower electronic states, 2 runs (126 to 152 atoms): 113 to 259 s each on 16 vCPUs (AMD EPYC, Intel Xeon).", "RPBE single point on a slab in our DFT code, with a search for lower electronic states, 2 runs (126 to 152 atoms): 71 to 196 s each on 16 vCPUs (AMD EPYC, Intel Xeon).", "searches for saddles and their ends with a learned potential, and not DFT (152 atoms): 19 s on one shared H100.", "rev-vdW-DF2 force constants of an adsorbate by finite differences in our DFT code, 5 runs (152 atoms): 867 to 2,275 s each on 16 vCPUs (AMD EPYC, Intel Xeon)."]}